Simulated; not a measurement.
{"formula": "Cu3(PO4)2", "space_group": "P-3m1", "property": "refractive index and optical absorption", "method": {"name": "r²SCAN by independent particles, moved to HSE06's gap, without excitons, local fields, phonons or spin–orbit coupling", "program": "dft", "known_error": "We have no test on magnets, and in our tests on 54 other crystals with direct gaps over 1.2 eV, it missed the refractive index measured below the gap by 3% on average."}, "notes": ["The onsets share the error of HSE06's gap. In our tests on nine magnetic oxides of copper, HSE06's gap was always wider than the measured one, by 1.4 eV on average.", "The remaining notes are on the crystal's structure and ground state.", "r²SCAN can choose the wrong magnetic order, or give one to a crystal that really has none."], "caution": "Some of these results are doubtful; see the notes after them.", "structure": {"cell": {"a": 6.514, "c": 4.782}, "sites": [["Cu", "3e", 0.5, 0, 0], ["P", "2d", "1/3", "2/3", 0.3692], ["O", "2d", "1/3", "2/3", 0.6816], ["O", "6i", 0.2078, 0.7922, 0.2263]], "relaxed_in": "r²SCAN", "starting_structure": "a calculated one from the Open Quantum Materials Database"}, "values": {"refractive_index_at_long_wavelengths": 1.73, "electronic_permittivity": 2.99, "refractive_index_at_589_nm": 1.78, "refractive_index_at_589_nm_by_polarisation": {"across c": 1.75, "along c": 1.84}, "birefringence_at_long_wavelengths": 0.078, "birefringence_at_589_nm": 0.094, "abbe_number": 19, "onset_of_direct_absorption_at_1_per_μm_eV": 3.93, "onset_above_band_gap_eV": 0.53, "onset_of_direct_absorption_at_10_per_μm_eV": 3.95, "direct_absorption_at_589_nm_per_μm": 0, "efficiency_of_an_ideal_solar_cell_0.5_μm_thick_by_direct_absorption_percent": 0.1}, "ground_state": {"method": "r²SCAN", "program": "dft", "energy_above_hull_meV_per_atom": 128, "magnetic_order": "ferromagnetic", "kind_of_order_is_decided_in_this_method": false}, "notes_on_the_results": {"notes": ["Every transition is moved up by 2.57 eV, which makes the least direct gap 3.93 eV, as in HSE06. The band gap in HSE06 is 3.40 eV, and without a phonon or the flip of a spin nothing is absorbed between the two.", "The transition across r²SCAN's least direct gap, at H, is weak: its Kane energy 2|p|²/m is 0.15 eV, as a mean over polarisations (0.00 across c and 0.45 along c). No transition at that point up to 3.0 eV higher has a mean Kane energy of 1 eV. But absorption is strong just above that gap, so the transition across the least direct gap doesn't describe the edge.", "The polarisations' onsets lie close together: their spread, from where one reaches 1 per μm to where all do, is 0.02 eV.", "Up to 11 eV, the mean ε₂, smoothed by 0.1 eV, has 5 peaks, of which the lowest in energy and the most prominent are 3.1 at 4.1 eV, 3.3 at 4.9 eV, 1.4 at 6.3 eV and 1.0 at 8.4 eV.", "The shift exceeds the gap that it corrects, so the strength of the absorption near the edge is uncertain. Where that absorption is strong, the index is uncertain too, even at long wavelengths. In a magnet one shift for all transitions is crude, and those within an ion's own shell, which colour many such crystals, are missing.", "The remaining notes are on the crystal's structure and ground state.", "The crystal lies 128 meV per atom above another structure of this formula, one from the Materials Project in space group P-1.", "The magnetic order is undecided, since the lowest states are too close to rank with confidence.", "The gap depends on the order: in r²SCAN and on the same k-points, another state, with opposed spins and no net moment, has a gap that is 0.24 eV wider.", "Without a U, the gap in r²SCAN of a compound with moments on an open d shell can be several times too narrow."]}, "run_times": {"this_property": ["HSE06 single point with band energies (13 atoms, 60 k-points, bands at 3 k-points, spin-polarised): 80 s on 16 vCPUs (Intel Xeon).", "r²SCAN single point with independent-particle optics (13 atoms, 288 k-points, 98 bands, k·p interpolation between the k-points, spin-polarised): 94 s on 4 vCPUs (Intel Xeon).", "r²SCAN single point with independent-particle optics (13 atoms, 288 k-points, 1 k-point for the optics, 18 empty bands, spin-polarised): 67 s on 4 vCPUs (Intel Xeon).", "Together these used 32 vCPU-minutes."]}}